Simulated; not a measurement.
{"formula": "TiTe", "space_group": "P6_3/mmc", "property": "shifts of the vibrations at Γ with pressure", "method": {"name": "harmonic modes at Γ, from force constants by displacements in r²SCAN, in cells with 2% less and more volume, with the shape and atoms relaxed, in the same magnetic order", "program": "The DFT code, with our own scripts for the modes and their slopes", "known_error": "In our only test on a metal, Sb, the slope was nearly twice the measured one, while in 14 insulators without moments, half of 62 measured slopes, all under 10 cm⁻¹ per GPa, were met within 0.4."}, "notes": ["A Grüneisen parameter is −d ln ν/d ln V, and a slope is that times the frequency over the bulk modulus, both at zero pressure and 0 K.", "In our tests, two codes' Grüneisen parameters differed by up to 0.15 for lines above 170 cm⁻¹, and mostly by up to 0.4 for those from 90 to 150, and none under 90 was compared. For a line near 90 cm⁻¹ that pressure softens fast, they were −5.9 and −4.4.", "The magnetic order lowers the symmetry, and so splits some lines. Their means are given.", "The k-points can move a metal's low modes far: in our tests a denser mesh raised one by half in one metal, and made a large imaginary one real in another.", "The values leave out spin–orbit coupling.", "The remaining notes are on the crystal's structure and ground state.", "A real form can lie above another if it is made at high pressure or temperature. DFT can also misrank two forms, as r²SCAN puts rutile above anatase, and hcp Co above bcc."], "caution": "Some of these results are doubtful; see the notes after them.", "structure": {"cell": {"a": 3.93, "c": 6.932}, "sites": [["Ti", "2a", 0, 0, 0], ["Te", "2c", "1/3", "2/3", 0.25]], "relaxed_in": "r²SCAN", "starting_structure": "a measured one from the Crystallography Open Database"}, "values": {"highest_mode_slope_cm-1_per_GPa": 6.6, "highest_mode_gruneisen_parameter": 1.39, "least_gruneisen_parameter_of_modes_from_50_cm-1": 1.38, "modes": [{"frequency_cm-1": 120, "symmetry": "E2g", "allowed_in": "Raman", "gruneisen_parameter": 1.4, "slope_cm-1_per_GPa": 3.1, "kinetic_energy_and_motion": "Te 100%"}, {"frequency_cm-1": 139, "symmetry": "B1g", "allowed_in": "neither Raman nor infrared", "gruneisen_parameter": 1.7, "slope_cm-1_per_GPa": 4.4, "kinetic_energy_and_motion": "Te 100%"}, {"frequency_cm-1": 183, "symmetry": "E2u", "allowed_in": "neither Raman nor infrared", "gruneisen_parameter": 1.87, "slope_cm-1_per_GPa": 6.5, "kinetic_energy_and_motion": "Ti 100%"}, {"frequency_cm-1": 205, "symmetry": "A2u", "allowed_in": "infrared", "gruneisen_parameter": 2.1, "slope_cm-1_per_GPa": 8.2, "kinetic_energy_and_motion": "Ti 73%, Te 27%; stretches Ti–Te"}, {"frequency_cm-1": 209, "symmetry": "E1u", "allowed_in": "infrared", "gruneisen_parameter": 1.38, "slope_cm-1_per_GPa": 5.5, "kinetic_energy_and_motion": "Ti 73%, Te 27%; stretches Ti–Te"}, {"frequency_cm-1": 250, "symmetry": "B2u", "allowed_in": "neither Raman nor infrared", "gruneisen_parameter": 1.39, "slope_cm-1_per_GPa": 6.6, "kinetic_energy_and_motion": "Ti 100%; stretches Ti–Te"}], "bulk_modulus_GPa": 53, "percent_change_of_axes_for_1_percent_of_volume": {"a": 0.49, "c": 0.03}}, "ground_state": {"method": "r²SCAN", "program": "dft", "energy_above_hull_meV_per_atom": 57, "magnetic_order": "antiferromagnetic", "kind_of_order_is_decided_in_this_method": false}, "notes_on_the_results": {"notes": ["If it's really a metal, free electrons largely hide the infrared lines.", "Its harmonic spectrum, by frozen waves, has a mode of 48i cm⁻¹ at M, so the crystal may distort at 0 K, and all of this is for the undistorted structure. r²SCAN can invent an imaginary mode in a magnetic metal: in our test it gave a stable ferromagnet (hcp Co) a large one, in two programs.", "The remaining notes are on the crystal's structure and ground state.", "Its volume ends 13% larger and its cell's c ends 8% longer than in the measured structure from which it began, which is beyond the usual error.", "Another structure of this formula, one built by analogy with a form of ZrTe, in space group Pnma, lies 15 meV per atom below the crystal.", "The magnetic order is undecided, since the states that were compared may fill their orbitals differently. Only some starts reach its moments, and DFT often gives such a metal moments that the real one lacks, so this one's may not be real.", "In its magnetic order, a distortion strains the crystal by up to 0.6%, which is averaged out in the structure that is given."]}, "run_times": {"this_property": ["r²SCAN relaxation in a fixed cell, 8 runs (8 atoms, 450 k-points, spin-polarised): from 14 s (1 step) to 29 s (3 steps) on 16 vCPUs (AMD EPYC), summing to 2.7 min.", "r²SCAN finite-difference Γ-point phonons with their ground state, 3 runs (8 atoms, 450 k-points, spin-polarised): 5.7 to 8.4 min each on 16 vCPUs (AMD EPYC), summing to 20 min.", "Together these used 6.1 vCPU-hours."]}}